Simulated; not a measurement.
{"property": "charge levels of a point defect", "host": "zinc-blende InP", "formula": "InP", "space_group": "F-43m", "defect": "a vacancy of In", "symbol": "v_In", "method": "The defects' values and the gaps are calculated by DFT, and not measured. The main ones are the hybrid HSE06's, with r²SCAN's beside them where those were obtained. The program is the DFT code (and for some runs version 0.2.0), a plane-wave PAW code, at 420 eV, with one mean-value k-point in each supercell. In every functional the cell is held at r²SCAN's lattice, and the host's sites and the distances between them are r²SCAN's. At each charge r²SCAN relaxed many starts in the small cell (sites, bonds made or broken, spins and random moves), and the best of those in the main cell. HSE06 then relaxed the best few at the charges that might be stable, with further starts where a carrier might settle on one atom. In the main cell the lowest states' energies add r²SCAN's change from that k-point to a 2×2×2 mesh. Charged cells have Kumagai and Oba's correction (Phys. Rev. B 89, 195205), by our own code, with the static permittivity. Band edges are the perfect crystal's in the same functional, a hybrid's from a coarse mesh plus r²SCAN's change to a fine one, and they aren't shifted to the measured gap. As a check of the size, r²SCAN's lowest structures were relaxed again in the large cell. There is no spin–orbit coupling, dispersion term or vibrational energy. Each run's spin is collinear and fixed. Open shells with no net spin were tried only on dangling bonds in a covalent crystal, or where some moments had turned over by themselves. Holes on separate anions were mostly tried only with parallel spins, so their net spin is undecided.", "known_error": "Against 60 measured levels of pairs, most of them in Si and none a deep one in an oxide, this method's HSE06 missed by 0.09 eV on average and by at most 0.42, so close levels or spins may be in the wrong order, and 14 of the 60 came out metastable or at or beyond a band's edge. Against 18 measured binding energies HSE06 missed by 0.21 eV on average and by at most 0.74, nearly always binding too strongly. Other functionals' values weren't checked against measurements. Levels in wide-gap oxides and nitrides are probably less sure, since they move with the share of exact exchange. The large cell moved about 95% of r²SCAN's levels and bindings by 0.09 eV or less, though it tends to move a layered host's further. Searching 61 defects again, with three times the random moves, found a lower state in HSE06 for 5 of them, by 0.2 to 0.5 eV, and at 7 of 183 stable charges.", "definitions": "Each charge has the lowest sites, shape and spin that were found for it, so a level may join states on unlike sites. Levels are thermodynamic. Stable charges, structures and unlabelled values are HSE06's. A level at or just beyond an edge is of a localised state, and may lie inside the real gap, above all where HSE06's is too narrow. Another functional's values are for the same charges, from its own valence band, and may lie outside its own gap. They're left out where no such state was obtained in it, or its lowest isn't counted. A state isn't counted if a carrier has over 30% of its weight spread on the far half of the atoms, so shallow, hydrogen-like levels are missing, and such a donor or acceptor shows as charged across the gap. Nor is one in which the host breaks down at an extreme charge, by joining its anions with more holes than the parts bring or by further atoms leaving their sites, though most that have a milder charge's shape do count, as do most pairs with v_O at +2. Such states weren't searched in full. A state's energy is its cell's less the perfect cell's, with its electrons exchanged at the valence band's top and no reservoir for its atoms. Its nearest atoms are in Å from its middle. An atom's moment is the spin in its share of the cell, which can be a neighbour's dangling bond's. A small v is a vacancy.", "notes_with_values_in_HSE06_unless_they_name_another_method": ["Some of these results are doubtful; see the notes after them."], "band_gap_eV": {"HSE06": 1.35, "r2SCAN": 1.03}, "stable_charges_in_HSE06": [0, -1, -2, -3], "charge_transition_levels": [{"transition": "(0/-1)", "above_valence_band_eV": {"HSE06": 0.62, "r2SCAN": 0.32, "r2SCAN_in_the_large_cell": 0.33}, "below_conduction_band_in_HSE06_eV": 0.73}, {"transition": "(-1/-2)", "above_valence_band_eV": {"HSE06": 0.64, "r2SCAN": 0.45, "r2SCAN_in_the_large_cell": 0.46}, "below_conduction_band_in_HSE06_eV": 0.71}, {"transition": "(-2/-3)", "above_valence_band_eV": {"HSE06": 0.96, "r2SCAN": 0.7, "r2SCAN_in_the_large_cell": 0.69}, "below_conduction_band_in_HSE06_eV": 0.39}], "states": [{"method": "HSE06, with r²SCAN's change to the finer mesh in its energy", "charge": 0, "stable_for_fermi_levels_eV": [0.0, 0.62], "net_spin_μB": 1, "structure": "One P lies between the sites, with 3 P at 2.25 to 2.26 Å. A 4-fold site of P is empty, 3.88 Å from the P. A 4-fold site of In is empty, 1.32 Å from the P. The two empty sites are 2.56 Å apart. Of the host's other atoms, these have drawn together: In–In from 4.18 to 3.11 Å. Its largest moments, in μB, are 0.37 on In.", "energy_eV": {"HSE06": 5606.528}, "of_which_Kumagai_Oba_correction_eV": 0, "nearest_atoms": ["P 1.00 1.00 -1.00", "In -2.67 -0.18 2.38", "In -2.67 -2.38 0.18", "P 1.66 -1.06 -1.64", "P 1.66 1.64 1.06", "P -1.07 1.64 -1.64", "In 0.06 -2.62 2.62", "In 0.26 3.22 -3.22", "In 3.23 3.23 -0.27", "In 3.23 0.27 -3.23"], "next_state_found": {"method": "HSE06, with r²SCAN's change to the finer mesh in its energy", "higher_by_eV": {"HSE06": 0.26}, "net_spin_μB": 3, "structure": "A 4-fold site of In is empty. Its largest moments, in μB, are 0.72 on P, 0.56 on P, 0.51 on P and 0.47 on P."}}, {"method": "HSE06, with r²SCAN's change to the finer mesh in its energy", "charge": -1, "stable_for_fermi_levels_eV": [0.62, 0.64], "net_spin_μB": 2, "structure": "A 4-fold site of In is empty. Its largest moments, in μB, are 0.75 on P and 0.74 on P.", "energy_eV": {"HSE06": 5607.152}, "of_which_Kumagai_Oba_correction_eV": 0.163, "nearest_atoms": ["P -1.31 1.27 -1.32", "P 1.32 1.27 1.32", "P 1.56 -1.54 -1.55", "P -1.56 -1.55 1.56"], "next_state_found": {"method": "HSE06, with r²SCAN's change to the finer mesh in its energy", "higher_by_eV": {"HSE06": 0.0}, "net_spin_μB": 0, "structure": "A 4-fold site of In is empty. Its largest moments, in μB, are -0.75 on P and 0.75 on P. With opposed moments it may be a broken-symmetry stand-in, in which case the true spin state and the gaps to other spins may differ."}}, {"method": "HSE06, with r²SCAN's change to the finer mesh in its energy", "charge": -2, "stable_for_fermi_levels_eV": [0.64, 0.96], "net_spin_μB": 1, "structure": "A 4-fold site of In is empty. Its largest moments, in μB, are 0.74 on P.", "energy_eV": {"HSE06": 5607.795}, "of_which_Kumagai_Oba_correction_eV": 0.493, "nearest_atoms": ["P -1.33 1.29 -1.29", "P 1.29 -1.34 -1.30", "P 1.29 1.30 1.34", "P -1.54 -1.54 1.54"]}, {"method": "HSE06, with r²SCAN's change to the finer mesh in its energy", "charge": -3, "stable_for_fermi_levels_eV": [0.96, 1.35], "net_spin_μB": 0, "structure": "A 4-fold site of In is empty.", "energy_eV": {"HSE06": 5608.759}, "of_which_Kumagai_Oba_correction_eV": 0.999, "nearest_atoms": ["P -1.30 1.30 -1.30", "P 1.30 1.31 1.30", "P -1.31 -1.31 1.31", "P 1.31 -1.31 -1.32"]}], "search": {"charges_tried": [-5, -4, -3, -2, -1, 0, 1], "r2SCAN_relaxations_in_the_small_cell": 428, "r2SCAN_relaxations_in_the_main_cell": 65, "HSE06_relaxations": 16}, "host_crystal": {"lattice": "relaxed in r²SCAN", "primitive_cell_Å": ["2.9536 -2.9536 0.0000", "-2.9536 0.0000 -2.9536", "2.9536 2.9536 0.0000"], "atoms_Å": ["In 0.0000 0.0000 0.0000", "P 1.4768 -1.4768 -1.4768"], "static_permittivity_in_r2SCAN_xx_yy_zz": [12.7, 12.7, 12.7], "supercells": {"small": {"atoms": 64, "nearest_image_Å": 11.8}, "main": {"atoms": 216, "nearest_image_Å": 17.7, "matrix": [[-3, -6, -3], [-3, 0, 3], [-3, 0, -3]], "k_point": [0.23, -0.23, -0.25]}, "large": {"atoms": 512, "nearest_image_Å": 23.6}}}, "notes_on_the_results": {"notes_with_values_in_HSE06_unless_they_name_another_method": ["v_In(0) is metastable: in r²SCAN the same atoms are 0.75 eV lower as another defect, which isn't counted and wasn't itself searched. There: One P lies on a 4-fold site of In, with 3 P at 2.27 to 2.28 Å. A 4-fold site of P is empty, 2.61 Å from the P. Of the host's other atoms, these have drawn together: In–In from 4.18 to 3.20 Å and In–In from 4.18 to 3.20 Å. Its largest moments, in μB, are 0.21 on In and 0.21 on In.", "v_In(0) has more of the host's atoms off their sites than at -3, so its further carriers may be held by the rearranged host as much as by the defect.", "v_In(-1) has another spin within 0.1 eV, so its spin is undecided.", "In r²SCAN, at some Fermi levels, the atoms of v_In are lower as another defect of charge +1, which isn't counted. There: One P lies on a 4-fold site of In, with 3 P at 2.27 Å. A 4-fold site of P is empty, 2.64 Å from the P.", "v_In(+1) has a state in which atoms of the host have joined or left their sites to take the further holes, which isn't counted. It would lie under the less positive charges for a Fermi level below 0.85 eV."]}, "run_times": ["search of many r²SCAN relaxations, four at a time, in the small cell, 7 runs (63 atoms): 994 to 1,834 s each on 16 vCPUs (AMD EPYC).", "r²SCAN relaxation, in the main cell, 66 runs: 4 to 18 s each on one H100.", "HSE06 band edges, in the primitive cell (2 atoms): 10 s on 32 vCPUs (AMD EPYC).", "r²SCAN band edges, in the primitive cell, 2 runs (2 atoms): 5 to 24 s each on 32 vCPUs (AMD EPYC).", "HSE06 relaxation, in the main cell, 17 runs: 12 to 2,540 s each on one H100.", "r²SCAN single point, in the main cell on 2×2×2 k-points, 17 runs: 8 to 15 s each on one H100.", "r²SCAN single point, in the main cell, 7 runs: 4 to 7 s each on one H100.", "r²SCAN relaxation, in the large cell, 5 runs: 12 to 37 s each on one H100."]}